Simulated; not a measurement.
{"formula": "MgCoSiO4", "space_group": "Pnma", "property": "relaxed structure and formation energy", "method": {"name": "r²SCAN+U (U = 2.3 eV on Co)", "program": "dft", "known_error": "On oxides and halides with a U in our tests, it missed measured formation enthalpies by 0.03 eV per atom and volumes by 1% on average. Its competing phases and elements may have used any of our builds. Put on one zero, their energies agreed within 0.13 meV per atom in nine of ten, but about one magnetic run in fifty ended in another state."}, "notes": ["A learned potential took the relaxation's first steps, and DFT finished it. No distortion of lower symmetry was looked for, except any that an order of spins or orbitals brings, so the crystal may be unstable against one.", "The hull is built from a list of measured and predicted phases of these elements, in the same method. Most of those were relaxed by a learned potential and then loosely by DFT, which in a few left the potential's cell as it was.", "The energies of the metals with a U, and of O₂, F₂ and Cl₂, each have a shift that is fitted to measured formation enthalpies.", "A label such as O1 counts that element's sites, in the structure's order.", "The formation energy is relative to hcp Mg, Co's fitted energy, diamond Si and O₂'s fitted energy.", "Its gap is called direct or indirect in the zone of the magnetic cell, which is twice as large as the crystal's primitive cell and folds its bands.", "In our tests on oxides, the gap in r²SCAN with a U missed measured ones by 0.5 eV on average, and was about as often too wide as too narrow.", "r²SCAN+U can choose the wrong magnetic order, or give one to a crystal that really has none."], "caution": "Some of these results are doubtful; see the notes after them.", "structure": {"cell": {"a": 10.253, "b": 5.975, "c": 4.782}, "sites": [["Mg", "4c", 0.2237, 0.25, 0.492], ["Co", "4a", 0, 0, 0], ["Si", "4c", 0.4048, 0.25, 0.9272], ["O", "4c", 0.0527, 0.25, 0.7108], ["O", "4c", 0.4048, 0.25, 0.2671], ["O", "8d", 0.1649, 0.5333, 0.2805]], "relaxed_in": "r²SCAN+U (U = 2.3 eV on Co)", "before_relaxation": {"source": "a calculated one from the Open Quantum Materials Database", "space_group": "Pnma", "cell": {"a": 10.194, "b": 5.952, "c": 4.776}, "sites": [["Mg", "4c", 0.2244, 0.25, 0.4918], ["Co", "4a", 0, 0, 0], ["Si", "4c", 0.405, 0.25, 0.9268], ["O", "4c", 0.0547, 0.25, 0.7125], ["O", "4c", 0.4045, 0.25, 0.2689], ["O", "8d", 0.1662, 0.5316, 0.2791]]}}, "values": {"formation_energy_eV_per_atom": -2.632, "energy_above_hull_meV_per_atom": 0, "band_gap_eV": 3.36, "gap_is_direct": true, "least_direct_gap_eV": 3.36, "density_g_per_cm3": 3.98, "volume_Å3_per_atom": 10.46, "magnetic_order": "antiferromagnetic", "kind_of_order_is_decided_in_this_method": true, "net_moment_μB_per_formula_unit": 0.0, "dimensions_of_bonding": 3, "is_polar": false, "nearest_neighbours_Å": {"Si–O": 1.63, "Mg–O": 2.04, "Co–O": 2.1}, "neighbours": {"Mg": "6 O at 2.04 to 2.21 Å [MgO₆ octahedron, angles 72 to 110°]", "Co": "6 O (2 at 2.10, 2 at 2.11 and 2 at 2.17 Å) [CoO₆ octahedron, angles 74 to 106°]", "Si": "4 O (1 at 1.63, 2 at 1.64 and 1 at 1.65 Å) [SiO₄ tetrahedron, angles 103 to 115°]", "O1": "1 Si at 1.65 Å, 1 Mg at 2.04 Å and 2 Co at 2.11 Å", "O2": "1 Si at 1.63 Å, 2 Co at 2.10 Å and 1 Mg at 2.15 Å", "O3": "1 Si at 1.64 Å, 2 Mg at 2.06 and 2.21 Å and 1 Co at 2.17 Å"}, "shortest_distances_of_other_pairs_Å": {"Co–Si": 2.71, "Mg–Si": 2.79, "Co–Co": 2.99, "Mg–Co": 3.2, "Si–Si": 3.64, "Mg–Mg": 3.86}, "lowest_mixture_of_other_formulas": [{"formula": "Co2SiO4", "space_group": "Pnma", "share_of_atoms": 0.5, "formation_energy_eV_per_atom": -2.073}, {"formula": "Mg2SiO4", "space_group": "Pnma", "share_of_atoms": 0.5, "formation_energy_eV_per_atom": -3.164, "structure_is_from": "the Materials Project"}], "energy_above_that_mixture_meV_per_atom": -13}, "notes_on_the_results": {"notes": ["Through its 6 O, Mg shares edges with 2 Co and 1 Si, and corners with 4 Mg (Mg–O–Mg 129°), 4 Co and 4 Si. Through its 6 O, Co shares edges with 2 Mg, 2 Co and 2 Si, and corners with 4 Mg and 2 Si. Through its 4 O, Si shares edges with 1 Mg and 2 Co, and corners with 4 Mg and 2 Co.", "No other structure of this formula was found to lie lower.", "Occupations of the d shells' natural orbitals, out of 1 for each spin, with U = 2.3 eV on Co: Co, majority 1.00 × 5 and minority 0.99 × 2, 0.13, 0.12, 0.04.", "The electrons with a U may settle in several states, and this is the lowest that a search found in this cell."]}, "run_times": {"relaxation_and_ground_state": ["The learned potential PET-OMat, first guess at the structure, which DFT may not use (28 atoms): 8 s on 4 vCPUs (Intel Xeon).", "r²SCAN+U single point, 14 runs: from 9 s (28 atoms, 24 k-points, light settings) to 53 s (28 atoms, 36 k-points, spin-polarised) on 4 vCPUs (Intel Xeon), summing to 7.7 min.", "r²SCAN+U single point, 15 runs (spin-polarised): from 9 s (28 atoms, 24 k-points, light settings) to 75 s (56 atoms, 72 k-points) on 16 vCPUs, summing to 5.6 min.", "r²SCAN+U search for the lowest filling of the orbitals, 2 runs (spin-polarised, light settings): 70 s (56 atoms, 4 k-points) and 4.2 min (28 atoms, 8 k-points) on 4 vCPUs (Intel Xeon).", "r²SCAN+U relaxation (28 atoms, 36 k-points, spin-polarised, 6 steps): 22 s on 16 vCPUs (Intel Xeon).", "r²SCAN+U single point with band energies, 2 runs (56 atoms, 72 k-points, spin-polarised): 47 s (bands at 15 k-points) and 98 s (bands at 55 k-points) on 16 vCPUs (AMD EPYC).", "Together these used 3.1 vCPU-hours."]}}